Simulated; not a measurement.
{"formula": "NaMnAs", "space_group": "P4/nmm", "property": "effective masses", "method": {"name": "r²SCAN without spin–orbit coupling or phonons, as the bare bands' conductivity masses, averaged over each edge's carriers at 300 K", "program": "The DFT code and BoltzTraP2 26.3.1", "known_error": "We have no test on magnets, whose masses depend strongly on the functional."}, "notes": ["A carrier's mass is the harmonic mean over directions.", "The distance to the next band is the least at one k-point, among the states within 0.1 eV of the edge.", "Spin–orbit coupling splits a degenerate valence top, and can make the holes' density-of-states mass lighter.", "The moments are held in their order, which a real crystal may have lost at 300 K. Another order, even of nearly the same energy, can halve or double a heavy mass.", "The remaining notes are on the crystal's structure and ground state.", "r²SCAN can choose the wrong magnetic order, or give one to a crystal that really has none."], "caution": "Some of these results are doubtful; see the notes after them.", "values": {"electron_mass_mₑ": 1.4, "electron_masses_by_direction_mₑ": {"in the ab plane": 1.3, "along c": 1.6}, "electron_density_of_states_mass_mₑ": 2.6, "effective_density_of_conduction_states_at_300_K_per_cm3": 1.1e+20, "conduction_bottom_at": "M", "distance_to_the_next_conduction_band_of_its_spin_eV": 0.0, "hole_mass_mₑ": 0.69, "hole_masses_by_direction_mₑ": {"in the ab plane": 0.47, "along c": 11}, "hole_density_of_states_mass_mₑ": 2.6, "effective_density_of_valence_states_at_300_K_per_cm3": 1e+20, "valence_top_at": "Γ", "distance_to_the_next_valence_band_of_its_spin_eV": 0.0}, "structure": {"origin_choice": 2, "cell": {"a": 4.178, "c": 7.042}, "sites": [["Na", "2c", 0.25, 0.25, 0.3561], ["Mn", "2a", 0.75, 0.25, 0], ["As", "2c", 0.25, 0.25, 0.7877]], "relaxed_in": "r²SCAN", "starting_structure": "a measured one from the Crystallography Open Database"}, "ground_state": {"method": "r²SCAN", "program": "dft", "energy_above_hull_meV_per_atom": 0, "magnetic_order": "antiferromagnetic"}, "notes_on_the_results": {"notes": ["Two bands of one spin meet at the conduction bottom.", "Two bands of one spin meet at the valence top.", "The gap of these bands, 0.97 eV, is well under HSE06's, 1.64, so their edges may be other states than the real ones, or have other shapes.", "The remaining notes are on the crystal's structure and ground state.", "Without a U, the gap in r²SCAN of a compound with moments on an open d shell can be several times too narrow."]}, "run_times": {"this_property": ["r²SCAN single point with band energies, 2 runs (6 atoms, 294 k-points, spin-polarised): 16 s (bands at 1 k-point) and 19 s (bands at 50 k-points) on 4 vCPUs (AMD EPYC).", "r²SCAN single point with band energies, 5 runs (6 atoms, 294 k-points, spin-polarised): from 12 s (bands at 249 k-points) to 15 s (bands at 320 k-points) on 16 vCPUs (AMD EPYC), summing to 66 s.", "BoltzTraP2, band interpolation and Boltzmann transport (6 atoms, 10 bands, 722 irreducible k-points): 27 s on 4 vCPUs (Intel Xeon).", "Together these used 22 vCPU-minutes."]}}